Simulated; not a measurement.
{"property": "local vibrational modes of a defect", "host": "germanium", "formula": "Ge", "defect": "C on a site of Ge paired with an interstitial O", "symbol": "C_Ge–O_i", "charge": "0", "space_group_of_the_host": "Fd-3m", "series": ["Local modes of an interstitial O paired with another defect, in germanium", "Local modes of C_Ge–O_i in germanium, by charge", "Local modes of C_Ge–O_i(0) across hosts"], "method": "Every value is calculated by DFT, and not measured, in the plane-wave PAW program VASP 6.6.1, and is in the meta-GGA r²SCAN unless it's under another method's name. The cell has 64 sites, on the measured lattice (at 298 K, doi:10.1107/S0021889875010965), with a shifted 2×2×2 k-mesh, a cutoff of 500 eV and the PAW files C_GW_new, Ge_d and O_GW_new. Each run began with a rough one in PBEsol. The form and spin that it starts from were the lowest at this charge in HSE06, in a search of many sites, shapes and spins in our DFT code, on an earlier build, in which this charge is stable for some Fermi levels. That leaves out states whose carrier spreads into the host's bands. Such a search misses a lower form in about 4% of cases. r²SCAN relaxed that start, and moved each light atom (O#1 and C#2) by ±0.02 Å along three axes. The other force constants began as the perfect supercell's in r²SCAN, with guessed springs for new bonds. Those that a local mode needs were then calculated, by further moves along it, until at least 95% of it lay along calculated moves. That analysis is by our own code. To compare methods, r²SCAN, the screened hybrid HSE06 and the GGAs PBEsol and RPBE were each set to relax the defect in a cell of 64 sites with one k-point, and to move it there along the highest of those modes, up to three (only the highest of a degenerate set), allowing for a small change in their shape. All keep that one lattice. Each method's own would change its values. There is no dispersion term, spin–orbit coupling, temperature or zero-point expansion of the lattice.", "lab_check": "For modes of heavier atoms, r²SCAN passed a check against 45 measured lines in semiconductors, with none in an oxide. It found no mode for one. Its harmonic values of the rest were 2.0% off on average and 9% at worst, and its changes between defects in one host were 8% off, with the right sign in 269 of the 270 that were over 3%. HSE06 was about 2% off, and PBEsol and RPBE 3 to 4% too low. Over both H and heavier atoms, 45 isotope shifts were 4.6% off. Most of the measured lines were read in abstracts, reviews and tables, and no mode in a gap of the host's bands was among them.", "known_error": "No larger cell was tried in this host. In silicon, a cell of this size with this k-mesh mostly gave wavenumbers up to 3% lower than one of 216 sites, and another structure for H beside Pt or Ag. Harder PAW files at 950 eV changed 115 defects' modes by 0.5% on average and 7% at most. Moving every atom changed three defects' by at most 0.2%. A mode near a band's edge can count as local in one cell and not in another, and one can be missed if it's weakly localised, above all in a gap, or if it lies mostly on a displaced neighbour. Under 1,000 cm⁻¹ HSE06's values, which come from its forces, are now and then rough. ", "definitions": "A local mode here lies outside the perfect crystal's phonon bands (over 1% above their top, or in a gap and 2.5% clear of them), and has at least 30% of its kinetic energy on the light atoms and their neighbours. The defect's other atoms may have modes of their own, which are given apart, and only where they were calculated and lie over 2% above the bands. The point group is that of the atoms within about 3 Å of the defect, to 0.05 Å. Modes that it makes degenerate are given as one, at their mean, since the cell's shape and its k-points can split them, and can lower the point group too. Wavenumbers are harmonic unless they're called anharmonic, and are for each element's commonest isotope. Whether a mode shows in infrared absorption or Raman scattering isn't calculated. A light atom's force constants and own wavenumbers are with every other atom held, along its three principal axes, and aren't lines of a spectrum. Its quartiles are those of the wavenumbers among which its kinetic energy along that axis is shared once all atoms move. Inside the host's bands these are rough, since they rest mostly on the perfect crystal's force constants, and are no sharp lines. A small v is a vacancy.", "structure_in_r²SCAN": {"shape": "One O lies between the sites, with 2 Ge at 1.76 to 1.79 Å. One C lies on a 4-fold site of Ge, with 4 Ge at 2.05 to 2.12 Å. Those two atoms are 2.74 Å apart. Of the host's other atoms, these have drawn apart: Ge–Ge from 2.45 to 3.34 Å.", "point_group": "Cs", "atoms_Å": {"O#1": "0.000 0.000 0.000", "C#2": "1.927 1.954 0.051", "Ge#3": "0.796 0.823 1.332", "Ge#4": "-1.260 -1.237 -0.300", "Ge#5": "3.114 3.141 1.226", "Ge#6": "0.599 3.040 -1.200", "Ge#7": "3.012 0.625 -1.201"}, "largest_force_left_eV/Å": 0.005}, "electrons_in_r²SCAN": {"net_spin_μB": 0, "least_gap_within_one_spin_at_the_k_point_eV": 0.68, "energies_of_other_net_spins_above_it_unrelaxed_with_64_sites_and_one_k_point_eV": {"2 μB": 0.8}}, "top_of_the_host's_phonon_bands_in_r²SCAN": "297 cm⁻¹, from the force constants of a perfect cell of 216 sites.", "local_modes": [{"r²SCAN_wavenumber_cm⁻¹": 862, "degeneracy": 1, "lies": "191% above the host's phonon bands", "motion": "O#1 moves to and fro between Ge#3 and Ge#4, lengthening one distance as it shortens the other: an asymmetric stretch.", "shares_of_its_kinetic_energy": {"O#1": 0.91, "Ge#3": 0.05, "Ge#4": 0.03}, "moves_for_a_longest_of_1": {"O#1": "-0.60 -0.60 -0.52", "C#2": "0.09 0.09 0.03", "Ge#3": "0.05 0.05 0.08", "Ge#4": "0.06 0.06 0.02"}, "changes_of_bonds_with_those_moves": {"O#1–Ge#3": 1.06, "O#1–Ge#4": -1.02, "C#2–Ge#5": -0.13}, "direction_of_O#1's_move": "4° from a ⟨111⟩ direction", "isotopes_in_r²SCAN": [{"change": "¹⁸O in place of ¹⁶O at O#1", "wavenumber_cm⁻¹": 818, "shift_cm⁻¹": -44.6}], "by_method_with_64_sites_and_one_k_point_cm⁻¹": {"r²SCAN": 874, "HSE06": 898, "PBEsol": 828, "RPBE": 813}, "methods'_range_as_%_of_their_mean": 10.0}, {"r²SCAN_wavenumber_cm⁻¹": 611, "degeneracy": 1, "lies": "106% above the host's phonon bands", "shares_of_its_kinetic_energy": {"C#2": 0.92, "Ge#5": 0.03, "Ge#3": 0.02, "O#1": 0.02}, "moves_for_a_longest_of_1": {"O#1": "-0.01 -0.01 -0.13", "C#2": "-0.70 -0.70 -0.12", "Ge#3": "0.05 0.05 0.01", "Ge#5": "0.04 0.04 0.03"}, "changes_of_bonds_with_those_moves": {"O#1–Ge#3": 0.15, "C#2–Ge#5": 0.95, "C#2–Ge#3": -0.74, "C#2–Ge#6": -0.16, "C#2–Ge#7": -0.16}, "direction_of_C#2's_move": "7° from a ⟨110⟩ direction", "isotopes_in_r²SCAN": [{"change": "¹⁸O in place of ¹⁶O at O#1", "wavenumber_cm⁻¹": 610, "shift_cm⁻¹": -0.7}, {"change": "¹³C in place of ¹²C at C#2", "wavenumber_cm⁻¹": 589, "shift_cm⁻¹": -22.2}], "by_method_with_64_sites_and_one_k_point_cm⁻¹": {"r²SCAN": 613, "HSE06": 625, "PBEsol": 602, "RPBE": 609}, "methods'_range_as_%_of_their_mean": 3.7}, {"r²SCAN_wavenumber_cm⁻¹": 535, "degeneracy": 1, "lies": "80% above the host's phonon bands", "shares_of_its_kinetic_energy": {"C#2": 0.92, "Ge#3": 0.04}, "moves_for_a_longest_of_1": {"O#1": "0.02 0.02 -0.05", "C#2": "0.09 0.10 -0.99", "Ge#3": "-0.03 -0.03 0.07", "Ge#5": "0.02 0.02 0.05"}, "changes_of_bonds_with_those_moves": {"C#2–Ge#5": 0.5, "C#2–Ge#3": 0.8, "C#2–Ge#6": -0.61, "C#2–Ge#7": -0.6}, "direction_of_C#2's_move": "8° from a ⟨100⟩ direction", "isotopes_in_r²SCAN": [{"change": "¹³C in place of ¹²C at C#2", "wavenumber_cm⁻¹": 516, "shift_cm⁻¹": -19.4}], "by_method_with_64_sites_and_one_k_point_cm⁻¹": {"r²SCAN": 527, "HSE06": 543, "PBEsol": 516, "RPBE": 520}, "methods'_range_as_%_of_their_mean": 5.2}, {"r²SCAN_wavenumber_cm⁻¹": 488, "degeneracy": 1, "lies": "65% above the host's phonon bands", "shares_of_its_kinetic_energy": {"C#2": 0.94, "Ge#6": 0.02, "Ge#7": 0.02}, "moves_for_a_longest_of_1": {"C#2": "-0.71 0.71 0.00", "Ge#6": "0.04 -0.04 0.02", "Ge#7": "0.04 -0.04 -0.02"}, "changes_of_bonds_with_those_moves": {"C#2–Ge#6": -0.86, "C#2–Ge#7": 0.86}, "direction_of_C#2's_move": "0° from a ⟨110⟩ direction", "isotopes_in_r²SCAN": [{"change": "¹³C in place of ¹²C at C#2", "wavenumber_cm⁻¹": 470, "shift_cm⁻¹": -18.0}]}, {"r²SCAN_wavenumber_cm⁻¹": 419, "degeneracy": 1, "lies": "41% above the host's phonon bands", "shares_of_its_kinetic_energy": {"O#1": 0.49, "Ge#3": 0.24, "Ge#4": 0.23}, "moves_for_a_longest_of_1": {"O#1": "0.42 0.38 -0.82", "C#2": "0.11 0.12 0.15", "Ge#3": "0.12 0.13 0.27", "Ge#4": "-0.23 -0.22 -0.01"}, "changes_of_bonds_with_those_moves": {"O#1–Ge#3": 0.58, "O#1–Ge#4": 0.74, "C#2–Ge#5": -0.27, "C#2–Ge#6": 0.12, "C#2–Ge#7": 0.13}, "direction_of_O#1's_move": "20° from a ⟨111⟩ direction", "isotopes_in_r²SCAN": [{"change": "¹⁸O in place of ¹⁶O at O#1", "wavenumber_cm⁻¹": 407, "shift_cm⁻¹": -11.5}]}], "light_atoms_in_r²SCAN": [{"atom": "O#1", "neighbours_Å": {"Ge#3": 1.756, "Ge#4": 1.791}, "angle_between_them_°": 140, "principal_axes": [{"axis": "-0.60 -0.60 -0.52", "force_constant_eV/Å²": 39.9, "own_wavenumber_cm⁻¹": 824, "quartiles_cm⁻¹": [860, 860, 860]}, {"axis": "-0.39 -0.35 0.85", "force_constant_eV/Å²": 6.41, "own_wavenumber_cm⁻¹": 330, "quartiles_cm⁻¹": [190, 420, 420]}, {"axis": "-0.70 0.72 -0.02", "force_constant_eV/Å²": 0.76, "own_wavenumber_cm⁻¹": 113, "quartiles_cm⁻¹": [30, 130, 130]}]}, {"atom": "C#2", "neighbours_Å": {"Ge#5": 2.048, "Ge#3": 2.049, "Ge#6": 2.124, "Ge#7": 2.125}, "principal_axes": [{"axis": "-0.70 -0.70 -0.12", "force_constant_eV/Å²": 15.7, "own_wavenumber_cm⁻¹": 597, "quartiles_cm⁻¹": [610, 610, 610]}, {"axis": "-0.08 -0.09 0.99", "force_constant_eV/Å²": 11.8, "own_wavenumber_cm⁻¹": 517, "quartiles_cm⁻¹": [540, 540, 540]}, {"axis": "-0.71 0.71 0.01", "force_constant_eV/Å²": 9.93, "own_wavenumber_cm⁻¹": 474, "quartiles_cm⁻¹": [490, 490, 490]}]}], "bonds_by_method_with_64_sites_and_one_k_point_Å": {"mean from O#1 to Ge#3 and Ge#4": {"r²SCAN": 1.77, "HSE06": 1.757, "PBEsol": 1.78, "RPBE": 1.792}, "mean from C#2 to Ge#5, Ge#3, Ge#6 and Ge#7": {"r²SCAN": 2.085, "HSE06": 2.078, "PBEsol": 2.074, "RPBE": 2.079}}, "host_crystal": {"primitive_cell_Å": ["0.0000 2.8289 -2.8289", "-2.8285 -2.8288 0.0000", "0.0000 2.8289 2.8289"], "supercell_matrices": {"64 sites": [[2, 4, 2], [2, 0, 2], [2, 0, -2]]}}, "run_times": ["r²SCAN relaxation, force constants and local modes, in VASP, in the small cell, on a 2×2×2 k-mesh (65 atoms): 8,021 s on 32 vCPUs (Intel Xeon).", "r²SCAN relaxation and displacements, in VASP, in the small cell (65 atoms): 2,282 s on 16 vCPUs (Intel Xeon).", "HSE06 relaxation and displacements, in VASP, in the small cell (65 atoms): 8,268 s on 32 vCPUs (Intel Xeon).", "PBEsol relaxation and displacements, in VASP, in the small cell (65 atoms): 1,187 s on 16 vCPUs (Intel Xeon).", "RPBE relaxation and displacements, in VASP, in the small cell (65 atoms): 2,400 s on 16 vCPUs (Intel Xeon).", "r²SCAN single point at another spin, in VASP, in the small cell (65 atoms): 160 s on 32 vCPUs (Intel Xeon)."]}